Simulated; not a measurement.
{"formula": "ScCu5Al2", "space_group": "P4/mmm", "property": "relaxed structure and formation energy", "method": {"name": "r²SCAN", "program": "dft", "known_error": "On alloys and other crystals with few anions or none in our tests, it missed measured formation enthalpies by 0.05 eV per atom and volumes by 1.5% on average. Its competing phases and elements may have used any of our builds. Put on one zero, their energies agreed within 0.13 meV per atom in nine of ten, but about one magnetic run in fifty ended in another state."}, "notes": ["A learned potential took the relaxation's first steps, and DFT finished it. No distortion of lower symmetry was looked for, except any that an order of spins or orbitals brings, so the crystal may be unstable against one.", "The hull is built from a list of measured and predicted phases of these elements, in the same method. Most of those were relaxed by a learned potential and then loosely by DFT, which in a few left the potential's cell as it was.", "In our tests the cohesive energies of 22 transition metals missed by 0.4 eV per atom on average, and a compound carries its elements' errors in proportion.", "The states at the Fermi level are averaged over about 0.1 eV.", "A label such as Cu1 counts that element's sites, in the structure's order.", "The formation energy is relative to hcp Sc (ferromagnetic in r²SCAN, unlike the real metal; the moments lower that metal by about 40 meV per Sc atom), fcc Cu and fcc Al.", "Our list of phases has no other structure of this formula, so none was compared."], "values": {"formation_energy_eV_per_atom": -0.231, "energy_above_hull_meV_per_atom": 94, "cohesive_energy_eV_per_atom": 4.07, "band_gap_eV": 0.0, "states_at_fermi_level_per_eV_per_atom": 0.33, "unenhanced_sommerfeld_coefficient_mJ_per_K2_per_mol_of_atoms": 0.77, "density_g_per_cm3": 6.4, "volume_Å3_per_atom": 13.51, "magnetic_order": "none", "dimensions_of_bonding": 3, "is_polar": false, "nearest_neighbours_Å": {"Cu–Al": 2.54, "Cu–Cu": 2.54, "Sc–Cu": 2.66}, "neighbours": {"Sc": "8 Cu at 2.66 Å and 6 Al (4 at 3.00 and 2 at 3.01 Å)", "Cu1": "8 Cu at 2.54 Å and 6 Al (4 at 3.00 and 2 at 3.01 Å)", "Cu2": "7 Cu (2 at 2.54, 1 at 2.79 and 4 at 3.00 Å), 4 Al (2 at 2.54 and 2 at 2.66 Å) and 2 Sc at 2.66 Å", "Al1": "8 Cu at 2.54 Å and 2 Sc at 3.01 Å [4 more Cu at 3.00 Å]", "Al2": "10 Cu (8 at 2.66 and 2 at 3.01 Å) and 4 Sc at 3.00 Å"}, "lowest_mixture_of_other_formulas": [{"formula": "Sc6Cu16Al7", "space_group": "Fm-3m", "share_of_atoms": 0.604, "formation_energy_eV_per_atom": -0.403, "structure_is_by_analogy": true}, {"formula": "Cu3Al", "space_group": "Pmmn", "share_of_atoms": 0.306, "formation_energy_eV_per_atom": -0.199, "structure_is_from": "the Materials Project"}, {"formula": "Cu9Al4", "space_group": "P-43m", "share_of_atoms": 0.09, "formation_energy_eV_per_atom": -0.23, "structure_is_from": "the Materials Project"}], "energy_above_that_mixture_meV_per_atom": 94}, "structure": {"cell": {"a": 4.238, "c": 6.016}, "sites": [["Sc", "1a", 0, 0, 0], ["Cu", "1d", 0.5, 0.5, 0.5], ["Cu", "4i", 0, 0.5, 0.2684], ["Al", "1b", 0, 0, 0.5], ["Al", "1c", 0.5, 0.5, 0]], "relaxed_in": "r²SCAN", "before_relaxation": {"source": "a calculated one from the Open Quantum Materials Database", "space_group": "P4/mmm", "cell": {"a": 4.25, "c": 6.064}, "sites": [["Sc", "1a", 0, 0, 0], ["Cu", "1d", 0.5, 0.5, 0.5], ["Cu", "4i", 0, 0.5, 0.2675], ["Al", "1b", 0, 0, 0.5], ["Al", "1c", 0.5, 0.5, 0]]}}, "notes_on_the_results": {"notes": ["No lower state came from starting with parallel or opposed spins."]}, "run_times": {"relaxation_and_ground_state": ["The learned potential PET-MAD, first guess at the structure, which DFT may not use (8 atoms): 15 s on 4 vCPUs (AMD EPYC).", "r²SCAN single point, 11 runs: from 5 s (8 atoms, 294 k-points, light settings) to 34 s (16 atoms, 144 k-points, spin-polarised, light settings) on 4 vCPUs (Intel Xeon), summing to 2.8 min.", "r²SCAN single point, 2 runs (16 atoms, spin-polarised, light settings): 6 s (144 k-points) and 8 s (150 k-points) on 16 vCPUs (AMD EPYC).", "r²SCAN relaxation (8 atoms, 384 k-points, 6 steps): 19 s on 4 vCPUs (Intel Xeon).", "r²SCAN single point with band energies (8 atoms, 392 k-points, bands at 207 k-points): 24 s on 4 vCPUs (Intel Xeon).", "Together these used 19 vCPU-minutes."]}}